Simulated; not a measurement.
{"formula": "SrSb2F10", "space_group": "Cc", "property": "spin–orbit splittings at the band edges", "method": {"name": "r²SCAN with spin–orbit coupling", "program": "dft", "known_error": "In our tests on 11 semiconductors with no atom heavier than tellurium, r²SCAN's split-off energies were typically 5% under the measured ones (in Carrier and Wei, arXiv:cond-mat/0403409), while its gaps are usually too narrow, and its spin splittings have had only one test against measurement (Sakano et al., arXiv:1205.3005)."}, "notes": ["The bands, and so the gap, were made self-consistent with spin–orbit coupling, with no atom moved.", "Coordinates of k are in the reciprocal axes of the conventional cell.", "The remaining notes are on the crystal's structure and ground state.", "The gap of a halide in r²SCAN+rVV10 is typically 25 to 35% too narrow, by our tests."], "structure": {"cell": {"a": 17.475, "b": 4.732, "c": 10.019, "beta": 113.79}, "sites": [["Sr", "4a", 0, 0.0448, 0], ["Sb", "4a", 0.137, 0.4551, 0.3158], ["Sb", "4a", 0.3323, 0.0087, 0.6672], ["F", "4a", 0.0417, 0.4491, 0.6251], ["F", "4a", 0.0474, 0.266, 0.3544], ["F", "4a", 0.106, 0.2574, 0.936], ["F", "4a", 0.1248, 0.0549, 0.2156], ["F", "4a", 0.2379, 0.2492, 0.5978], ["F", "4a", 0.2871, 0.224, 0.2686], ["F", "4a", 0.2884, 0.2125, -0.0019], ["F", "4a", 0.3832, 0.2321, 0.8391], ["F", "4a", 0.3878, 0.2401, 0.5776], ["F", "4a", 0.429, 0.2309, 0.242]], "relaxed_in": "r²SCAN+rVV10", "starting_structure": "a guess, made by putting other elements into another crystal's structure, and relaxing or resizing it with learned potentials"}, "values": {"r²SCAN_gap_without_the_coupling_eV": 3.97, "r²SCAN_gap_with_the_coupling_eV": 3.98, "valence_top_at": "zone-boundary point k = (0.5, 0.5, 0)", "conduction_bottom_at": "zone-boundary point k = (1, 0, 0)", "valence_spin_splitting_meV": 0, "valence_spin_splitting_coefficient_α_eV_Å": "under 0.05", "conduction_spin_splitting_meV": 0, "conduction_spin_splitting_coefficient_α_eV_Å": "under 0.05"}, "ground_state": {"method": "r²SCAN+rVV10", "program": "dft", "energy_above_hull_meV_per_atom": 9, "magnetic_order": "none"}, "notes_on_the_results": {"notes": ["Without the coupling, neither edge is a threefold level that lies clear of the other bands, so no split-off energy is given.", "Spins at the valence edge: the band's two branches lie within 1 meV of each other. Near the zone-boundary point k = (0.5, 0.5, 0) they have no splitting that is linear in k, or one with a coefficient under 0.05 eV Å. The fit gives about 0.033, which is too small to be resolved here.", "Spins at the conduction edge: the band's two branches lie within 1 meV of each other. Near the zone-boundary point k = (1, 0, 0) they have no splitting that is linear in k, or one with a coefficient under 0.05 eV Å. The fit gives about 0.033, which is too small to be resolved here."]}, "run_times": {"this_property": ["r²SCAN single point (26 atoms, 36 k-points): 33 s on 4 vCPUs (AMD EPYC).", "r²SCAN single point (26 atoms, 108 k-points): 19 s on 16 vCPUs (AMD EPYC).", "r²SCAN single point with band energies, 2 runs (26 atoms, 36 k-points): 14 s (bands at 12 k-points) and 29 s (bands at 64 k-points) on 16 vCPUs (AMD EPYC).", "r²SCAN+SOC single point with band energies (26 atoms, 36 k-points, with a search for the band edges over many further k-points): 3.2 min on 16 vCPUs (AMD EPYC).", "Together these used 69 vCPU-minutes."]}}